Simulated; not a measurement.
{"formula": "AgZn2F5", "space_group": "Cmcm", "property": "orbital make-up of the electronic states", "method": {"name": "r²SCAN, with Löwdin's projections of the states", "program": "our DFT code", "known_error": "In our tests on 61 crystals, our DFT code and VASP agreed within 0.05 eV on a centre and 1 point on a share nine times in ten, but another choice of orbitals often changes a share by 10 to 60% of itself, and typically moves a centre by 0.1 eV, or by 0.3 for an early metal's d and 0.7 for a metal's p."}, "notes": ["Our DFT code projects the states on free atoms' orbitals, made orthogonal by Löwdin's method, and our own script averages over energy, so counts and shares are approximate.", "A shell's centre is the mean energy of the middle 80% of its filled states, over all its element's atoms, and its marks are the means around their 10% and 90% points. Its count includes its share of the bonds, so a formally empty shell has one too.", "What a shell has below the lowest energy that is counted, as in the 2s bands of N, O and F, is left out, so its count can be short.", "In our tests against measurement (in arXiv:1505.05245 and arXiv:2007.11150), r²SCAN put the d states of Zn and Cd 1.6 to 3.2 eV too high.", "Energies are from the valence-band top, and states are counted down to −12 eV, or −17 for Zn 3d. A shell may have gaps between its marks, so its centre is a mean and needn't be a level. Weight in a distant band can pull a mark far out, and the centre too.", "The shares of the highest filled and the lowest empty state are means over any states that are degenerate with them. Those within 0.3 eV can differ, since a flatter band nearby can outweigh that state.", "The remaining notes are on the crystal's structure and ground state.", "r²SCAN puts Cu's and Ag's filled d levels too high, so such a compound's gap is typically 1 to 2 eV too narrow, and can close."], "caution": "Some of these results are doubtful; see the notes after them.", "structure": {"cell": {"a": 3.978, "b": 10.273, "c": 10.075}, "sites": [["Ag", "4c", 0, 0.0649, 0.25], ["Zn", "8f", 0, 0.3576, 0.061], ["F", "4c", 0, 0.3036, 0.25], ["F", "8f", 0, 0.1742, 0.5335], ["F", "8f", 0, 0.4533, 0.6162]], "relaxed_in": "r²SCAN", "starting_structure": "a calculated one from the Alexandria database"}, "values": {"filled_shells": {"Ag 4d": {"electrons_per_atom": 10.0, "centre_eV": -1.02, "lower_mark_eV": -2.5, "upper_mark_eV": -0.4}, "Zn 3d": {"electrons_per_atom": 10.0, "centre_eV": -4.62, "lower_mark_eV": -6.3, "upper_mark_eV": -2.6}, "F 2p": {"electrons_per_atom": 5.8, "centre_eV": -4.39, "lower_mark_eV": -6.5, "upper_mark_eV": -2.3}}, "shares_within_0.3_eV_of_the_valence_band_top_percent": {"Ag 4d": 77, "F 2p": 22, "the rest": 1}, "shares_within_0.3_eV_of_the_conduction_band_bottom_percent": {"F 2p": 2, "Ag 4d": 1, "the rest": 96}, "shares_of_the_highest_filled_state_percent": {"Ag 4d": 76, "F 2p": 24}, "shares_of_the_lowest_empty_state_percent": {"Ag 4d": 2, "the rest": 98}}, "ground_state": {"method": "r²SCAN", "program": "our DFT code", "energy_above_hull_meV_per_atom": 34, "magnetic_order": "none"}, "notes_on_the_results": {"notes": ["The rest of the states lies in shells that aren't named, such as most elements' outer s, or in no orbital, as between the atoms. At the conduction-band bottom it is so large that the named shells are a poor description. Most metals' empty p shells aren't projected on, so their neighbours' counts and shares take in part of that weight."]}, "run_times": {"this_property": ["Our DFT code, r²SCAN single point with density of states (16 atoms, 147 k-points, 1,350-point k-mesh for the density of states): 28 s on 16 vCPUs (AMD EPYC)."]}}